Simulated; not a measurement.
{"formula": "C15H18N2O", "space_group": "P1", "property": "Bader charges", "method": {"name": "r²SCAN+rVV10, with Bader's analysis of the density", "program": "our DFT code", "known_error": "In our tests on over 100 crystals, our DFT code's and VASP's mean charges of an element differed by 0.01 e in the median, and by about 0.3 e at most, in perchlorates, where our DFT code's match a calculation with all the electrons."}, "notes": ["Sites are numbered by element in the order of the structure's list, and are given only where an element's atoms differ by 0.05 e or more.", "A Bader charge is not an oxidation state: in a salt it's usually smaller, and in an alloy it also counts how the atoms share the space.", "Our own script averages the atoms' charges, and gives any maximum of the density on a bond between two like atoms of a non-metal or metalloid to those atoms.", "The remaining notes are on the crystal's structure and ground state.", "In a crystal of molecules, the gap in r²SCAN+rVV10 was typically 35 to 45% narrower than by G₀W₀ in our tests."], "structure": {"cell": {"a": 5.086, "b": 8.707, "c": 14.269, "alpha": 82.56, "beta": 85.84, "gamma": 89.27}, "sites": [["C", "1a", 0, 0, 0], ["C", "1a", 0.0366, 0.6346, 0.5004], ["C", "1a", 0.0578, 0.1956, 0.5213], ["C", "1a", 0.0598, 0.9438, 0.8386], ["C", "1a", 0.1632, 0.846, 0.5614], ["C", "1a", 0.1806, 0.3284, 0.7016], ["C", "1a", 0.2388, 0.7456, 0.4969], ["C", "1a", 0.2236, 0.0928, 0.9853], ["C", "1a", 0.2819, 0.0383, 0.8229], ["C", "1a", 0.3097, 0.9765, 0.5892], ["C", "1a", 0.3188, 0.1977, 0.658], ["C", "1a", 0.3216, 0.4824, 0.1098], ["C", "1a", 0.3629, 0.1118, 0.897], ["C", "1a", 0.3869, 0.6057, 0.9417], ["C", "1a", 0.4326, 0.0676, 0.7277], ["C", "1a", 0.4294, 0.5789, 0.1821], ["C", "1a", 0.4544, 0.3248, 0.2445], ["C", "1a", 0.4717, 0.4979, 0.0143], ["C", "1a", 0.5254, 0.6269, 0.8533], ["C", "1a", 0.5608, 0.7299, 0.1412], ["C", "1a", 0.5593, 0.0572, 0.3362], ["C", "1a", 0.6138, 0.1841, 0.2692], ["C", "1a", 0.6927, 0.5086, 0.318], ["C", "1a", 0.6963, 0.4098, -0.0031], ["C", "1a", 0.7521, 0.5403, 0.8371], ["C", "1a", 0.7788, 0.9557, 0.3335], ["C", "1a", 0.8363, 0.4313, 0.9089], ["C", "1a", 0.842, 0.6714, 0.5665], ["C", "1a", 0.9194, 0.9251, 0.9266], ["C", "1a", 0.9602, 0.024, 0.2646], ["H", "1a", 0.003, 0.2861, 0.7442], ["H", "1a", 0.1545, 0.9875, 0.241], ["H", "1a", 0.1265, 0.4206, 0.6471], ["H", "1a", 0.1143, 0.5126, 0.1006], ["H", "1a", 0.2238, 0.2497, 0.475], ["H", "1a", 0.2098, 0.6731, 0.954], ["H", "1a", 0.3095, 0.3783, 0.7477], ["H", "1a", 0.2908, 0.1506, 0.0421], ["H", "1a", 0.2617, 0.6027, 0.2324], ["H", "1a", 0.2935, 0.3288, 0.3012], ["H", "1a", 0.4211, 0.752, 0.4531], ["H", "1a", 0.3777, 0.0389, 0.3799], ["H", "1a", 0.471, 0.0093, 0.5341], ["H", "1a", 0.4845, 0.2453, 0.6084], ["H", "1a", 0.428, 0.8018, 0.097], ["H", "1a", 0.4558, 0.7108, 0.7975], ["H", "1a", 0.5376, 0.1839, 0.886], ["H", "1a", 0.5253, 0.5275, 0.3692], ["H", "1a", 0.638, 0.094, 0.7378], ["H", "1a", 0.6138, 0.7956, 0.1973], ["H", "1a", 0.6535, 0.619, 0.5895], ["H", "1a", 0.7387, 0.7082, 0.0973], ["H", "1a", 0.7581, 0.3216, 0.0517], ["H", "1a", 0.8089, 0.6144, 0.3041], ["H", "1a", 0.8153, 0.4155, 0.3506], ["H", "1a", 0.7468, 0.8514, 0.9376], ["H", "1a", 0.8059, 0.8472, 0.3778], ["H", "1a", 0.8623, 0.5574, 0.7686], ["H", "1a", 0.8004, 0.8592, 0.6452], ["H", "1a", 0.8895, 0.9857, 0.0685], ["H", "1a", 0.9681, 0.242, 0.1831], ["H", "1a", 0.9542, 0.1188, 0.4817], ["H", "1a", 0.9224, 0.2869, 0.5398], ["H", "1a", 1.0112, 0.3623, 0.8969], ["H", "1a", 1.0002, 0.8822, 0.7824], ["H", "1a", 1.0342, 0.5387, 0.4597], ["O", "1a", 0.3345, 0.3251, 0.156], ["O", "1a", 0.4291, 0.9336, 0.6779], ["N", "1a", 0.1466, 0.109, 0.6073], ["N", "1a", 0.6071, 0.4666, 0.2301], ["N", "1a", 0.8584, 0.1614, 0.2261], ["N", "1a", 0.9209, 0.799, 0.603]], "relaxed_in": "r²SCAN+rVV10", "starting_structure": "a measured one from the Crystallography Open Database"}, "values": {"mean_charges_e": {"C": 0.16, "H": 0.06, "O": -1.08, "N": -1.21}, "charges_of_unlike_sites_e": {"C1": -0.05, "C2": -0.06, "C3": 0.32, "C4": -0.04, "C5": 0.39, "C6": -0.03, "C7": -0.05, "C8": -0.05, "C9": -0.03, "C10": 0.83, "C11": 0.36, "C12": 0.47, "C13": -0.05, "C14": -0.05, "C15": 0.47, "C16": 0.36, "C17": 0.84, "C18": -0.03, "C19": -0.05, "C20": -0.03, "C21": -0.06, "C22": 0.39, "C23": 0.34, "C24": -0.04, "C25": -0.05, "C26": -0.06, "C27": -0.05, "C28": 0.37, "C29": -0.05, "C30": 0.37, "H1": 0.02, "H2": 0.09, "H3": 0.03, "H4": 0.04, "H5": -0.01, "H6": 0.06, "H7": 0.03, "H8": 0.07, "H9": -0.01, "H10": 0.0, "H11": 0.06, "H12": 0.06, "H13": 0.02, "H14": -0.02, "H15": 0.03, "H16": 0.07, "H17": 0.06, "H18": 0.0, "H19": 0.04, "H20": 0.03, "H21": 0.09, "H22": 0.02, "H23": 0.05, "H24": 0.03, "H25": 0.02, "H26": 0.06, "H27": 0.07, "H28": 0.05, "H29": 0.49, "H30": 0.05, "H31": 0.49, "H32": 0.05, "H33": 0.02, "H34": 0.06, "H35": 0.05, "H36": 0.04, "N1": -1.08, "N2": -1.08, "N3": -1.34, "N4": -1.34}, "mean_basin_volumes_Å3": {"C": 9.8, "H": 6.6, "O": 12.8, "N": 12.5}}, "ground_state": {"method": "r²SCAN+rVV10", "program": "our DFT code", "energy_above_hull_meV_per_atom": 172, "magnetic_order": "none"}, "notes_on_the_results": {"notes": ["The basins leave out 2% of the cell, where the density is under 0.001 electrons per bohr³.", "The remaining notes are on the crystal's structure and ground state.", "Its volume ends 7% smaller than in the measured structure from which it began. The calculation leaves out thermal and zero-point expansion."]}, "run_times": {"this_property": ["Our DFT code, r²SCAN+rVV10 single point with Bader charges (72 atoms, 60 k-points): 49 s on 16 vCPUs (Intel Xeon)."]}}